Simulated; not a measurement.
{"formula": "Mn2Co21B6", "space_group": "Fm-3m", "property": "magnetic moments under pressure", "method": {"name": "r²SCAN, from cells of slightly less and more volume with the shape and atoms relaxed, at 0 K", "program": "dft", "known_error": "In our tests of r²SCAN on three strongly magnetic metals, the net moment's fall with pressure was within 12% of the measured one in two of them, but three times too small in YFe₂, and in 29 crystals whose d ln m/d ln V was 1 or more, another meta-GGA found no magnetic order in half, and typically differed by a factor of two in the rest."}, "notes": ["The remaining notes are on the crystal's structure and ground state.", "r²SCAN puts the magnetic metals Cr, Fe and Co too low in energy beside many of their compounds, so one that has been made can seem unstable, most of all where that element is among its competing phases.", "r²SCAN can give a metal moments that are too large, or that the real one lacks, and can choose the wrong order."], "values": {"log_moment_slope_with_log_volume": 1.41, "hydrostatic_bulk_modulus_GPa": 203}, "structure": {"cell": {"a": 10.414}, "sites": [["Mn", "8c", 0.25, 0.25, 0.25], ["Co", "4a", 0, 0, 0], ["Co", "32f", 0.3832, 0.3832, 0.3832], ["Co", "48h", 0, 0.1716, 0.1716], ["B", "24e", 0.2727, 0, 0]], "relaxed_in": "r²SCAN", "starting_structure": "a calculated one from the Materials Project"}, "ground_state": {"method": "r²SCAN", "program": "dft", "energy_above_hull_meV_per_atom": 44, "magnetic_order": "ferromagnetic"}, "notes_on_the_results": {"notes": ["With 2% less and more volume (steps of 0.02 in ln V), and the shape and atoms relaxed, in the same magnetic order, the pressure changes by +4.35 and −3.79 GPa, which is a bulk modulus of 203 GPa.", "The integral of the spin density's size, which is 1.47 μB per atom, changes by −2.69% when squeezed and by +2.95% when stretched, so d ln m/d ln V is 1.41. The net moment changes by −1.057 and +1.230 μB per formula unit."]}, "run_times": {"this_property": ["r²SCAN relaxation in a fixed cell, 3 runs (29 atoms, 7×7×7 k-mesh, spin-polarised): from 2.0 min (5 steps) to 2.8 min (3 steps) on 16 vCPUs, summing to 6.8 min."]}}